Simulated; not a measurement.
{"material": "amorphous Si₆₉Mg₃₁ oxide", "family": "silicate glasses and oxynitrides", "design": {"base": "Si", "second": "Mg", "second_percent": 31, "third": null, "third_percent": 0, "fourth": null, "fourth_percent": 0, "nitrogen": 0}, "nominal_atomic_percent": {"Mg": 11.52, "O": 62.83, "Si": 25.65}, "method": "One cell of this glass, which learned potentials quenched from the melt and DFT then relaxed. One cell's values scatter about the glass's. Springs kept the hot anions from pairing. So fast a quench leaves more disorder than a real glass has, and the composition may really crystallise or unmix. VASP then calculated the cells in r²SCAN+rVV10 at one k-point, without spin. A cell counts as relaxed if no force is over 0.15 eV/Å. A learned potential proposes how the ions follow a strain or a field, and directions in which it slides are pinned. That can leave one cell's modulus a fifth too high. The moduli are Voigt's averages, an upper bound. Neighbours are counted within 1.32 times the cation's usual distance to its three nearest anions, and their means are over the cations. The mean bond length averages each kind of bond's median. The formation energy is from the elements' crystals and molecules, whose runs had their own cutoff and k-meshes, with no correction. The electrons' responses are plain r²SCAN's. The spectrum is of independent electrons on a finer mesh, with the empty bands raised by HSE06's shift. Tauc's line is fitted where α is 30,000 to 200,000 per cm, and no gap is given where it ends well below the cells' lowest transitions. The index is at 633 nm, from ε∞ in a finite field, with that spectrum's dispersion.", "check_against_measurements": {"summary": "Against measurements on dense films and bulk glasses of oxides and oxynitrides, this method's mean error, and its root-mean-square error in a change, were: density 1% low and 5% (45 cases); Young's modulus 18% low and 21% (29 cases); index 1% high and 3% (34 cases); dielectric constant κ 3% low and 37% (76 cases); Tauc gap 13% low and 23% (31 cases, and 1 with no value). Over amorphous materials of all sorts, they were 1% high and 2% for 50 bond lengths, and 1% high and 13% for 53 coordination numbers. No formation energy or thermal conductivity was compared.", "properties": {"density": {"bar": "met", "least_change_taken_as_resolved": "12%"}, "Young's modulus": {"bar": "missed, with an error in a change of 21% (23% among films), against a bar of 11% and 64% for predicting no change", "least_change_taken_as_resolved": "26%"}, "refractive index": {"bar": "missed, with an error in a change of 4.1% among films, against a bar of 3.5% and 19% for predicting no change", "least_change_taken_as_resolved": "7%"}, "dielectric constant κ": {"bar": "missed, with an error in a change of 37% (45% among films), against a bar of 15% and 90% for predicting no change", "least_change_taken_as_resolved": "57%"}, "Tauc gap": {"bar": "missed, with an error in a change of 23%, against a bar of 9% and 39% for predicting no change", "least_change_taken_as_resolved": "26%"}, "mean bond length": {"bar": "missed, with an error in a change of 2.7% among films, against a bar of 2% and 22% for predicting no change", "least_change_taken_as_resolved": "4%"}, "mean coordination number": {"bar": "missed, with an error in a change of 13% (15% among films), against a bar of 10% and 69% for predicting no change", "least_change_taken_as_resolved": "17%"}}}, "atoms_in_the_cell": {"Mg": 12, "O": 64, "Si": 26}, "density_g_per_cm3": 2.355, "youngs_modulus_gpa": 73.666, "mean_coordination": 4.079, "mean_bond_length_angstrom": 1.743, "formation_energy_ev_per_atom": -2.933, "static_dielectric_constant": 4.938, "refractive_index": 1.503, "tauc_gap_ev": 5.94, "bulk_modulus_gpa": 48.838, "shear_modulus_gpa": 29.5, "electronic_dielectric_constant": 2.232, "hse06_gap_between_levels_at_gamma_ev": 4.981, "failures": [], "structure_from_the_learned_potential": {"cubic_cell_side_angstrom": 11.332, "positions_angstrom": {"Mg": [[5.516, 1.21, 4.352], [2.227, 7.734, 10.778], [1.621, 7.864, 7.999], [10.025, 5.405, 4.257], [8.523, 8.067, 2.95], [6.895, 5.31, 0.4], [9.127, 7.846, 10.31], [0.61, 3.779, 3.008], [5.241, 7.536, 2.176], [10.217, 9.49, 1.209], [1.694, 8.455, 2.152], [4.057, 8.277, 6.822]], "O": [[1.626, 9.386, 0.472], [11.312, 8.556, 7.072], [6.606, 8.452, 3.201], [3.649, 8.619, 2.639], [1.677, 6.699, 1.036], [1.743, 1.889, 5.684], [10.561, 6.29, 11.155], [11.038, 5.312, 2.338], [8.36, 6.155, 3.544], [5.523, 1.856, 8.606], [7.513, 9.267, 10.1], [2.329, 9.051, 6.421], [10.624, 9.336, 10.599], [10.54, 1.893, 6.826], [7.193, 3.711, 3.419], [8.474, 8.372, 0.902], [5.668, 1.228, 11.128], [1.274, 2.223, 8.186], [1.806, 9.176, 9.365], [3.354, 1.006, 9.872], [5.372, 8.32, 5.572], [3.207, 6.826, 7.744], [11.323, 4.399, 9.259], [8.494, 1.836, 5.227], [7.009, 10.136, 7.682], [2.051, 4.111, 4.196], [7.332, 6.425, 10.126], [1.41, 1.929, 3.109], [8.901, 1.989, 2.54], [0.812, 11.159, 6.969], [10.356, 3.475, 4.154], [1.526, 2.76, 10.628], [7.46, 3.542, 0.78], [6.176, 5.458, 4.957], [6.694, 6.005, 7.504], [6.385, 1.491, 2.311], [2.266, 0.904, 0.938], [7.521, 9.824, 5.134], [10.09, 6.81, 8.655], [5.139, 10.472, 4.029], [0.834, 0.168, 10.266], [5.652, 8.093, 8.671], [5.751, 8.281, 0.487], [4.881, 5.66, 9.377], [5.967, 1.004, 6.142], [4.621, 10.95, 1.577], [10.51, 0.78, 4.247], [11.015, 7.887, 2.043], [6.664, 3.494, 6.763], [8.74, 8.354, 7.033], [10.262, 6.376, 5.921], [6.116, 5.796, 2.197], [9.492, 9.799, 3.09], [1.244, 6.654, 9.505], [8.014, 1.589, 7.781], [7.119, 10.639, 0.957], [0.314, 9.786, 4.715], [2.631, 4.372, 8.792], [0.253, 10.938, 2.271], [5.231, 10.599, 9.46], [3.906, 2.086, 4.094], [9.291, 10.942, 6.619], [2.594, 10.87, 3.205], [4.448, 4.763, 6.887]], "Si": [[3.728, 5.381, 8.195], [8.152, 9.805, 6.607], [1.348, 3.476, 9.175], [6.952, 5.327, 3.53], [7.51, 2.753, 2.138], [5.951, 0.414, 1.147], [4.948, 0.864, 9.722], [4.013, 10.18, 2.857], [6.219, 6.534, 8.962], [6.014, 4.92, 6.474], [11.167, 5.966, 9.634], [7.095, 9.103, 0.397], [2.457, 2.594, 4.387], [0.894, 9.723, 6.244], [0.839, 9.875, 10.444], [9.086, 1.239, 6.635], [0.766, 1.451, 6.863], [10.077, 7.436, 7.052], [6.341, 9.54, 8.99], [1.637, 0.527, 2.346], [6.143, 9.203, 4.545], [6.482, 1.954, 7.275], [0.083, 6.48, 1.318], [1.996, 1.201, 10.715], [9.564, 2.098, 4.031], [10.703, 10.633, 3.681]]}}, "structure_relaxed_by_dft": {"cubic_cell_side_angstrom": 11.299, "positions_angstrom": {"Mg": [[5.505, 1.197, 4.349], [2.236, 7.714, 10.713], [1.619, 7.856, 7.961], [10.015, 5.394, 4.217], [8.484, 8.029, 2.944], [6.885, 5.281, 0.386], [9.107, 7.813, 10.292], [0.608, 3.764, 2.967], [5.2, 7.484, 2.169], [10.184, 9.459, 1.206], [1.695, 8.376, 2.133], [4.068, 8.31, 6.852]], "O": [[1.623, 9.348, 0.473], [11.268, 8.554, 7.059], [6.567, 8.411, 3.194], [3.62, 8.569, 2.653], [1.669, 6.643, 0.981], [1.737, 1.927, 5.647], [10.5, 6.269, 11.096], [10.985, 5.276, 2.293], [8.34, 6.124, 3.523], [5.501, 1.864, 8.601], [7.511, 9.243, 10.085], [2.326, 9.016, 6.393], [10.587, 9.287, 10.568], [10.522, 1.914, 6.826], [7.175, 3.684, 3.417], [8.448, 8.32, 0.915], [5.629, 1.22, 11.119], [1.317, 2.232, 8.16], [1.805, 9.171, 9.323], [3.326, 0.999, 9.834], [5.383, 8.298, 5.597], [3.249, 6.866, 7.825], [11.283, 4.383, 9.206], [8.469, 1.839, 5.222], [7.003, 10.122, 7.669], [2.062, 4.135, 4.134], [7.371, 6.413, 10.102], [1.4, 1.933, 3.088], [8.88, 1.965, 2.532], [0.83, 11.147, 6.939], [10.338, 3.465, 4.139], [1.512, 2.762, 10.616], [7.434, 3.509, 0.772], [6.15, 5.453, 4.935], [6.703, 5.978, 7.485], [6.36, 1.462, 2.328], [2.272, 0.889, 0.937], [7.492, 9.84, 5.1], [10.028, 6.788, 8.597], [5.107, 10.435, 4.028], [0.797, 0.177, 10.254], [5.671, 8.066, 8.656], [5.723, 8.22, 0.474], [4.92, 5.634, 9.387], [5.929, 0.967, 6.148], [4.585, 10.885, 1.574], [10.485, 0.774, 4.248], [10.991, 7.849, 2.023], [6.612, 3.476, 6.719], [8.699, 8.328, 6.953], [10.264, 6.373, 5.868], [6.099, 5.763, 2.176], [9.453, 9.756, 3.083], [1.207, 6.657, 9.446], [7.985, 1.607, 7.773], [7.084, 10.584, 0.972], [0.305, 9.746, 4.698], [2.641, 4.392, 8.825], [0.234, 10.912, 2.253], [5.216, 10.564, 9.445], [3.902, 2.079, 4.051], [9.275, 10.925, 6.608], [2.566, 10.84, 3.219], [4.423, 4.791, 6.886]], "Si": [[3.741, 5.394, 8.224], [8.125, 9.797, 6.574], [1.354, 3.478, 9.16], [6.93, 5.3, 3.513], [7.484, 2.723, 2.134], [5.915, 0.391, 1.161], [4.92, 0.861, 9.704], [3.976, 10.135, 2.865], [6.247, 6.516, 8.946], [5.987, 4.918, 6.451], [11.107, 5.949, 9.573], [7.07, 9.049, 0.407], [2.46, 2.615, 4.349], [0.896, 9.706, 6.222], [0.829, 9.846, 10.414], [9.068, 1.256, 6.637], [0.785, 1.472, 6.838], [10.042, 7.425, 7.007], [6.342, 9.521, 8.977], [1.624, 0.524, 2.339], [6.119, 9.178, 4.538], [6.446, 1.945, 7.262], [0.073, 6.446, 1.277], [1.976, 1.198, 10.687], [9.541, 2.09, 4.023], [10.663, 10.596, 3.669]]}}, "run_times": ["melt and quench on the learned potential PET-MAD-S 1.6 (with VASP's single points, to correct its pressure), 4 runs (100 to 102 atoms): 2,684 to 3,212 s each on 4 vCPUs (Intel Xeon).", "r²SCAN+rVV10 relaxation in VASP, 6 runs (100 to 102 atoms): 186 to 410 s each on 16 vCPUs (AMD EPYC, Intel Xeon).", "r²SCAN response to a field in VASP, 4 runs (100 to 102 atoms): 688 to 1,560 s each on 16 vCPUs (AMD EPYC, Intel Xeon).", "r²SCAN response to a field in VASP (again, by damped steps, as the Born charges had missed their sum rule), 2 runs (102 atoms): 2,142 to 2,446 s each on 16 vCPUs (AMD EPYC).", "r²SCAN+rVV10 force constants in VASP, 4 runs (100 to 102 atoms): 384 to 696 s each on 16 vCPUs (AMD EPYC, Intel Xeon).", "r²SCAN+rVV10 elastic constants in VASP, 6 runs (100 to 102 atoms): 637 to 1,221 s each on 16 vCPUs (AMD EPYC).", "HSE06 levels in VASP, 4 runs (100 to 102 atoms): 139 to 198 s each on 16 vCPUs (AMD EPYC, Intel Xeon).", "r²SCAN optical spectrum in VASP, 4 runs (100 to 102 atoms): 333 to 566 s each on 16 vCPUs (AMD EPYC, Intel Xeon).", "melt and quench on the learned potential PET-MAD-S 1.6, 2 runs (102 atoms): 3,602 to 6,885 s each on 4 vCPUs (AMD EPYC, Intel Xeon)."]}